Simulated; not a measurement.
{"series": "Fluorite oxides with 4 Yb on cation sites and 2 anion vacancies, in a cell of 32 formula units, stress-free", "what_changes": "the host", "about": "These values are gathered from the members' own records, and the series may have further members that aren't given here. A pair of members is compared in the methods that have both. The methods disagree on it if two put it in opposite orders, each by more than any stated margin, and it's otherwise too close to tell if one is within that margin. Signs are counted likewise. A percentage is null where the mean size is within the margin. Agreement between methods doesn't show that they're right.", "quantities": [{"quantity": "the monoclinic (P2₁/c) phase's energy over the polar phase's, in meV per formula unit", "methods_and_checks": ["DFT, from structures that the learned potential PET-MAD proposed. Each semilocal functional has its own relaxations, and any other method is a single point on those of r²SCAN+rVV10. The nearest checks against measurements follow, for r²SCAN+rVV10. The tetragonal phase's energy over the monoclinic's at 0 K, against the heats of that change in hot HfO2 and ZrO2: 28% too high on 2 values (mark 30%); the change is 98% off. This missed our marks. Whether the dopants with which one lab found a high remanent polarisation (Y, La, Sr, Ba, Nd, Sm and Er) favour polar over monoclinic HfO2, at 6.25%, more than those with a low one (Al, Ga, In, Mg, Co and Ni): 42 of 42 pairs go the right way. This met our marks. The order within either group wasn't tested. Which way HfO2's phases move with more Y, Sr, Ba, Mg or Ce, against experiment: 5 of 6 go the right way. This met our marks. The wrong one is Mg's."], "members": [{"member": "Hf0.5Zr0.5O2", "r²SCAN": -34.3, "PBEsol": -34.6, "LDA": -19.9, "HSE06": -45.4}, {"member": "HfO2", "r²SCAN": -40.2, "PBEsol": -39.4, "LDA": -26.6, "HSE06": -49.0}, {"member": "ZrO2", "r²SCAN": -33.2, "PBEsol": -35.5, "LDA": -20.9, "HSE06": -42.8}]}, {"quantity": "the tetragonal (P4₂/nmc) phase's energy over the polar phase's, in meV per formula unit", "methods_and_checks": ["DFT, from structures that the learned potential PET-MAD proposed. Each semilocal functional has its own relaxations, and any other method is a single point on those of r²SCAN+rVV10. The nearest checks against measurements follow, for r²SCAN+rVV10. The tetragonal phase's energy over the monoclinic's at 0 K, against the heats of that change in hot HfO2 and ZrO2: 28% too high on 2 values (mark 30%); the change is 98% off. This missed our marks. Whether the dopants with which one lab found a high remanent polarisation (Y, La, Sr, Ba, Nd, Sm and Er) favour polar over monoclinic HfO2, at 6.25%, more than those with a low one (Al, Ga, In, Mg, Co and Ni): 42 of 42 pairs go the right way. This met our marks. The order within either group wasn't tested. Which way HfO2's phases move with more Y, Sr, Ba, Mg or Ce, against experiment: 5 of 6 go the right way. This met our marks. The wrong one is Mg's."], "members": [{"member": "Hf0.5Zr0.5O2", "r²SCAN": -6.1, "PBEsol": -13.3, "LDA": -29.7}, {"member": "HfO2", "note": "Its own record lists a doubt. The cell that is listed as tetragonal is so only on average. It has distorted with the cell's own period, and only 48% of the Hf and Zr that could have eight bonds keep them. An undistorted tetragonal phase would lie higher.", "r²SCAN": -4.9, "PBEsol": -8.8, "LDA": -20.7, "HSE06": -7.6}, {"member": "ZrO2", "r²SCAN": -29.7, "PBEsol": -35.6, "LDA": -56.6, "HSE06": -30.0}]}, {"quantity": "the polar phase's gap, in eV", "methods_and_checks": ["DFT, from structures that the learned potential PET-MAD proposed. Each semilocal functional has its own relaxations, and any other method is a single point on those of r²SCAN+rVV10. The gap counts a defect's level. The nearest checks against measurements follow. The HSE06 gap, against a film of Hf0.5Zr0.5O2: 6% too high on 1 value (mark 10%). This met our marks."], "members": [{"member": "Hf0.5Zr0.5O2", "r²SCAN+rVV10": 4.2, "r²SCAN": 4.24, "PBEsol": 3.75, "LDA": 3.75, "HSE06": 5.33}, {"member": "HfO2", "r²SCAN+rVV10": 4.28, "r²SCAN": 4.34, "PBEsol": 3.82, "LDA": 3.83, "HSE06": 5.42}, {"member": "ZrO2", "r²SCAN+rVV10": 4.08, "r²SCAN": 4.1, "PBEsol": 3.6, "LDA": 3.62, "HSE06": 5.18}], "agreement": {"margin": 0.03, "all methods": {"on_each_member's_sign": {"agree": 3, "disagree": 0}, "on_each_pair's_order": {"agree": 3, "disagree": 0}}, "r²SCAN against r²SCAN+rVV10": {"on_each_member's_sign": {"agree": 3, "disagree": 0}, "on_each_pair's_order": {"agree": 3, "disagree": 0}, "mean_difference": 0.04, "mean_absolute_difference_as_percent_of_the_mean_size": 1.0, "mean_absolute_difference_in_changes_between_members_as_percent_of_their_mean_size": 20.0}, "PBEsol against r²SCAN+rVV10": {"on_each_member's_sign": {"agree": 3, "disagree": 0}, "on_each_pair's_order": {"agree": 3, "disagree": 0}, "mean_difference": -0.463, "mean_absolute_difference_as_percent_of_the_mean_size": 11.1, "mean_absolute_difference_in_changes_between_members_as_percent_of_their_mean_size": 15.0}, "LDA against r²SCAN+rVV10": {"on_each_member's_sign": {"agree": 3, "disagree": 0}, "on_each_pair's_order": {"agree": 3, "disagree": 0}, "mean_difference": -0.453, "mean_absolute_difference_as_percent_of_the_mean_size": 10.8, "mean_absolute_difference_in_changes_between_members_as_percent_of_their_mean_size": 5.0}, "HSE06 against r²SCAN+rVV10": {"on_each_member's_sign": {"agree": 3, "disagree": 0}, "on_each_pair's_order": {"agree": 3, "disagree": 0}, "mean_difference": 1.12, "mean_absolute_difference_as_percent_of_the_mean_size": 26.8, "mean_absolute_difference_in_changes_between_members_as_percent_of_their_mean_size": 20.0}}}, {"quantity": "the barrier to uniform reversal by the tetragonal structure, in meV per formula unit", "methods_and_checks": ["DFT, from structures that the learned potential PET-MAD proposed. Each semilocal functional has its own relaxations, and any other method is a single point on those of r²SCAN+rVV10. A barrier is its top over the starting state, so it leaves out the larger climb from any lower structure on the way. Barriers have no measured values. The nearest checks against measurements follow, for r²SCAN+rVV10. The steepest slope of a uniform reversal's energy against its polarisation, on the route where it's least, against the coercive fields along c of (111) HfO2 films with Ce, Y or Zr: 7.7 times as large on 5 values (mark 50%). This missed our marks. Films switch by nuclei and moving walls."], "members": [{"member": "Hf0.5Zr0.5O2", "note": "No value, as the reversed state relaxed to a structure nearer to the tetragonal phase."}, {"member": "HfO2", "r²SCAN+rVV10": 38.8, "r²SCAN": 41.2, "PBEsol": 36.3, "LDA": 31.5, "HSE06": 37.0}, {"member": "ZrO2", "note": "Its own record lists a doubt. In LDA, the reversed state of the route by the tetragonal structure distorted past our own limits for counting it as that phase, or changed its variant. In r²SCAN+rVV10 the band by the tetragonal structure passes through a structure 20 meV per formula unit below both polar states. The barrier that is given counts from the start, and the climb out of that structure is larger.", "r²SCAN+rVV10": 8.2, "r²SCAN": 9.4, "PBEsol": 10.0, "HSE06": 8.9}], "agreement": {"margin": 2.0, "all methods": {"on_each_member's_sign": {"agree": 2, "disagree": 0}, "on_each_pair's_order": {"agree": 1, "disagree": 0}}, "r²SCAN against r²SCAN+rVV10": {"on_each_member's_sign": {"agree": 2, "disagree": 0}, "on_each_pair's_order": {"agree": 1, "disagree": 0}, "mean_difference": 1.8, "mean_absolute_difference_as_percent_of_the_mean_size": 7.7, "mean_absolute_difference_in_changes_between_members_as_percent_of_their_mean_size": 3.9}, "PBEsol against r²SCAN+rVV10": {"on_each_member's_sign": {"agree": 2, "disagree": 0}, "on_each_pair's_order": {"agree": 1, "disagree": 0}, "mean_difference": -0.35, "mean_absolute_difference_as_percent_of_the_mean_size": 9.1, "mean_absolute_difference_in_changes_between_members_as_percent_of_their_mean_size": 14.1}, "HSE06 against r²SCAN+rVV10": {"on_each_member's_sign": {"agree": 2, "disagree": 0}, "on_each_pair's_order": {"agree": 1, "disagree": 0}, "mean_difference": -0.55, "mean_absolute_difference_as_percent_of_the_mean_size": 5.3, "mean_absolute_difference_in_changes_between_members_as_percent_of_their_mean_size": 8.2}}}, {"quantity": "the barrier to uniform reversal across the cation planes, in meV per formula unit", "methods_and_checks": ["DFT, from structures that the learned potential PET-MAD proposed. Each semilocal functional has its own relaxations, and any other method is a single point on those of r²SCAN+rVV10. A barrier is its top over the starting state, so it leaves out the larger climb from any lower structure on the way. Barriers have no measured values. The nearest checks against measurements follow, for r²SCAN+rVV10. The steepest slope of a uniform reversal's energy against its polarisation, on the route where it's least, against the coercive fields along c of (111) HfO2 films with Ce, Y or Zr: 7.7 times as large on 5 values (mark 50%). This missed our marks. Films switch by nuclei and moving walls."], "members": [{"member": "Hf0.5Zr0.5O2", "r²SCAN+rVV10": 169.9, "r²SCAN": 177.5, "PBEsol": 166.0, "LDA": 166.8, "HSE06": 192.7}, {"member": "HfO2", "r²SCAN+rVV10": 183.4, "r²SCAN": 191.9, "PBEsol": 177.9, "LDA": 178.8, "HSE06": 204.9}, {"member": "ZrO2", "note": "No value, as the reversed state distorted past our own limits for counting it as that phase, or changed its variant."}], "agreement": {"margin": 2.0, "all methods": {"on_each_member's_sign": {"agree": 2, "disagree": 0}, "on_each_pair's_order": {"agree": 1, "disagree": 0}}, "r²SCAN against r²SCAN+rVV10": {"on_each_member's_sign": {"agree": 2, "disagree": 0}, "on_each_pair's_order": {"agree": 1, "disagree": 0}, "mean_difference": 8.05, "mean_absolute_difference_as_percent_of_the_mean_size": 4.6, "mean_absolute_difference_in_changes_between_members_as_percent_of_their_mean_size": 6.7}, "PBEsol against r²SCAN+rVV10": {"on_each_member's_sign": {"agree": 2, "disagree": 0}, "on_each_pair's_order": {"agree": 1, "disagree": 0}, "mean_difference": -4.7, "mean_absolute_difference_as_percent_of_the_mean_size": 2.7, "mean_absolute_difference_in_changes_between_members_as_percent_of_their_mean_size": 11.9}, "LDA against r²SCAN+rVV10": {"on_each_member's_sign": {"agree": 2, "disagree": 0}, "on_each_pair's_order": {"agree": 1, "disagree": 0}, "mean_difference": -3.85, "mean_absolute_difference_as_percent_of_the_mean_size": 2.2, "mean_absolute_difference_in_changes_between_members_as_percent_of_their_mean_size": 11.1}, "HSE06 against r²SCAN+rVV10": {"on_each_member's_sign": {"agree": 2, "disagree": 0}, "on_each_pair's_order": {"agree": 1, "disagree": 0}, "mean_difference": 22.1, "mean_absolute_difference_as_percent_of_the_mean_size": 12.5, "mean_absolute_difference_in_changes_between_members_as_percent_of_their_mean_size": 9.6}}}, {"quantity": "the barrier on the lowest free path found, in meV per formula unit", "methods_and_checks": ["DFT, from structures that the learned potential PET-MAD proposed. Each semilocal functional has its own relaxations, and any other method is a single point on those of r²SCAN+rVV10. A barrier is its top over the starting state, so it leaves out the larger climb from any lower structure on the way. On a free path the rows of atoms needn't reverse in step, so its barrier depends on the cell's size. The main method is r²SCAN+rVV10. The other methods have only the saddle that is highest in the main one. Barriers have no measured values. The nearest checks against measurements follow, for r²SCAN+rVV10. The steepest slope of a uniform reversal's energy against its polarisation, on the route where it's least, against the coercive fields along c of (111) HfO2 films with Ce, Y or Zr: 7.7 times as large on 5 values (mark 50%). This missed our marks. Films switch by nuclei and moving walls."], "members": [{"member": "Hf0.5Zr0.5O2", "note": "Not every route had a reversed state to search towards. Its own record lists a doubt. In LDA no saddle was found near the free path's top, so it has no value there.", "r²SCAN": 36.6, "PBEsol": 37.6, "HSE06": 35.8}, {"member": "HfO2", "r²SCAN+rVV10": 34.0, "r²SCAN": 34.5, "PBEsol": 31.8, "LDA": 29.3, "HSE06": 31.8}, {"member": "ZrO2", "note": "Not every route had a reversed state to search towards.", "r²SCAN+rVV10": 4.2, "r²SCAN": 5.1, "PBEsol": 5.0, "LDA": 1.6, "HSE06": 5.1}]}, {"quantity": "the polarisation that reverses by the tetragonal structure, in μC/cm²", "methods_and_checks": ["DFT, from structures that the learned potential PET-MAD proposed. Each semilocal functional has its own relaxations, and any other method is a single point on those of r²SCAN+rVV10. The nearest checks against measurements follow, for r²SCAN+rVV10. The polarisation by the tetragonal route, against spontaneous ones inferred from Y-doped HfO2 films: 12% off on 3 values (mark 20%). This met our marks. That polarisation, against √3 times the remanent one of (111) HfO2 films with Ce, Y or Zr: 2.1 times as large on 5 values (mark 20%); the changes are 46% off; 2 of 2 go the right way. This missed our marks. A remanent value counts only the part of a film that is polar and switches."], "members": [{"member": "Hf0.5Zr0.5O2", "note": "No value, as the reversed state relaxed to a structure nearer to the tetragonal phase."}, {"member": "HfO2", "r²SCAN+rVV10": 39.0, "r²SCAN": 38.2, "PBEsol": 39.4, "LDA": 40.0}, {"member": "ZrO2", "note": "Its own record lists a doubt. In LDA, the reversed state of the route by the tetragonal structure distorted past our own limits for counting it as that phase, or changed its variant.", "r²SCAN+rVV10": 36.0, "r²SCAN": 35.2, "PBEsol": 37.1}], "agreement": {"margin": 0.3, "all methods": {"on_each_member's_sign": {"agree": 2, "disagree": 0}, "on_each_pair's_order": {"agree": 1, "disagree": 0}}, "r²SCAN against r²SCAN+rVV10": {"on_each_member's_sign": {"agree": 2, "disagree": 0}, "on_each_pair's_order": {"agree": 1, "disagree": 0}, "mean_difference": -0.8, "mean_absolute_difference_as_percent_of_the_mean_size": 2.1, "mean_absolute_difference_in_changes_between_members_as_percent_of_their_mean_size": 0.0}, "PBEsol against r²SCAN+rVV10": {"on_each_member's_sign": {"agree": 2, "disagree": 0}, "on_each_pair's_order": {"agree": 1, "disagree": 0}, "mean_difference": 0.75, "mean_absolute_difference_as_percent_of_the_mean_size": 2.0, "mean_absolute_difference_in_changes_between_members_as_percent_of_their_mean_size": 23.3}}}, {"quantity": "the polarisation that reverses across the cation planes, in μC/cm²", "methods_and_checks": ["DFT, from structures that the learned potential PET-MAD proposed. Each semilocal functional has its own relaxations, and any other method is a single point on those of r²SCAN+rVV10. The nearest checks against measurements follow, for r²SCAN+rVV10. The polarisation by the tetragonal route, against spontaneous ones inferred from Y-doped HfO2 films: 12% off on 3 values (mark 20%). This met our marks. That polarisation, against √3 times the remanent one of (111) HfO2 films with Ce, Y or Zr: 2.1 times as large on 5 values (mark 20%); the changes are 46% off; 2 of 2 go the right way. This missed our marks. A remanent value counts only the part of a film that is polar and switches."], "members": [{"member": "Hf0.5Zr0.5O2", "r²SCAN+rVV10": 70.6, "r²SCAN": 70.9, "PBEsol": 70.4, "LDA": 75.4}, {"member": "HfO2", "r²SCAN+rVV10": 70.0, "r²SCAN": 70.4, "PBEsol": 69.8, "LDA": 70.8}, {"member": "ZrO2", "note": "No value, as the reversed state distorted past our own limits for counting it as that phase, or changed its variant."}], "agreement": {"margin": 0.3, "all methods": {"on_each_member's_sign": {"agree": 2, "disagree": 0}, "on_each_pair's_order": {"agree": 1, "disagree": 0}}, "r²SCAN against r²SCAN+rVV10": {"on_each_member's_sign": {"agree": 2, "disagree": 0}, "on_each_pair's_order": {"agree": 1, "disagree": 0}, "mean_difference": 0.35, "mean_absolute_difference_as_percent_of_the_mean_size": 0.5, "mean_absolute_difference_in_changes_between_members_as_percent_of_their_mean_size": 16.7}, "PBEsol against r²SCAN+rVV10": {"on_each_member's_sign": {"agree": 2, "disagree": 0}, "on_each_pair's_order": {"agree": 1, "disagree": 0}, "mean_difference": -0.2, "mean_absolute_difference_as_percent_of_the_mean_size": 0.3, "mean_absolute_difference_in_changes_between_members_as_percent_of_their_mean_size": 0.0}, "LDA against r²SCAN+rVV10": {"on_each_member's_sign": {"agree": 2, "disagree": 0}, "on_each_pair's_order": {"agree": 1, "disagree": 0}, "mean_difference": 2.8, "mean_absolute_difference_as_percent_of_the_mean_size": 4.0, "mean_absolute_difference_in_changes_between_members_as_percent_of_their_mean_size": 666.7}}}]}